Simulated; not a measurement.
{"formula": "Eu2Zn2As3", "space_group": "C2/m", "property": "magnetic ground state among collinear orders", "method": {"name": "r²SCAN", "program": "dft", "known_error": "On compounds whose moments are Eu's in our tests, it told rightly whether a magnet has a net moment or is an antiferromagnet in 40 of 65, gave a net moment to 25 of the 51 antiferromagnets, and gave moments to all 6 that have no magnetic order. Its competing phases and elements may have used one too. Put on one zero, their energies agreed within 0.13 meV per atom in nine of ten, but about one magnetic run in fifty ended in another state."}, "notes": ["The moments are spins alone, and a site's is that within a sphere whose radius is about 0.4 of its atom's shortest bond.", "A label such as Eu1 counts that element's sites, in the structure's order.", "The polarisation is averaged over about 0.1 eV.", "r²SCAN can make the volume of a compound of divalent Eu 5% too small.", "r²SCAN can choose the wrong magnetic order in a metal."], "caution": "Some of these results are doubtful; see the notes after them.", "values": {"magnetic_order": "ferromagnetic", "kind_of_order_is_decided_in_this_method": false, "net_moment_μB_per_formula_unit": 13.95, "magnetisation_T": 1.02, "site_moments_μB": {"Eu1": 6.82, "Eu2": 6.79, "As2": -0.04}, "spin_polarisation_at_fermi_level_percent": 53, "list_of_orders": [{"order": "parallel spins", "energy_meV_per_magnetic_atom": 0}, {"order": "spins opposed in none of the Eu1–Eu2 pairs at 3.75 Å, none of the Eu1–Eu1 pairs at 4.11 Å, none of the Eu2–Eu2 pairs at 4.16 Å and all of the Eu1–Eu1 pairs at 4.56 Å", "energy_meV_per_magnetic_atom": 4.1}, {"order": "spins opposed in none of the Eu1–Eu2 pairs at 3.75 Å, none of the Eu1–Eu1 pairs at 4.11 Å, all of the Eu2–Eu2 pairs at 4.16 Å and none of the Eu1–Eu1 pairs at 4.56 Å", "energy_meV_per_magnetic_atom": 5.1}, {"order": "spins opposed in all of the Eu1–Eu2 pairs at 3.75 Å, all of the Eu1–Eu1 pairs at 4.11 Å, none of the Eu2–Eu2 pairs at 4.16 Å and all of the Eu1–Eu1 pairs at 4.56 Å", "energy_meV_per_magnetic_atom": 10.7}]}, "structure": {"cell": {"a": 15.82, "b": 4.223, "c": 11.816, "beta": 126.1}, "sites": [["Eu", "4i", 0.1037, 0, 0.4488], ["Eu", "4i", 0.233, 0, 0.836], ["Zn", "4i", 0.0901, 0, 0.1547], ["Zn", "4i", 0.4571, 0, 0.1845], ["As", "4i", 0.1122, 0, 0.961], ["As", "4i", 0.3458, 0, 0.6979], ["As", "4i", 0.4198, 0, 0.3704]], "relaxed_in": "r²SCAN", "starting_structure": "a measured one from the Crystallography Open Database"}, "ground_state": {"method": "r²SCAN", "program": "dft", "energy_above_hull_meV_per_atom": 4}, "notes_on_the_results": {"notes": ["By their coarse meshes of k-points, the list's energies can be several meV off.", "The magnetic order is undecided, since the lowest states are too close to rank with confidence. One of them has opposed spins and no net moment, and the values are for another.", "This is the lowest state found from 24 collinear starts. The list's distances and energies, per Eu, are from rougher runs with fewer k-points, on the structure relaxed from parallel spins. With the full k-points, and relaxed only where that promised a gain, the best other state lies 3.9 meV per Eu higher. The list leaves out further states, from +5.5 up.", "It isn't a half-metal: the minority spin has a gap of 0.47 eV, but the Fermi level lies 0.17 eV above it. r²SCAN puts europium's filled 4f states too high, which often closes a gap, and then makes its magnetic order and spin polarisation unreliable. In that functional the crystal's electrons nearly fill whole bands, so the real one may well be a semiconductor."]}}